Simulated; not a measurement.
{"material": "rutile TiO₂ with 1 Mg for Ti and 1 O vacancy in 8 formula units, in the lowest arrangement found, as a (110) film at +2% biaxial strain", "wanted": "its permittivity, soft modes and gap, as a capacitor's dielectric", "series": ["rutile TiO₂ with 1 Mg for Ti and 1 O vacancy in 8 formula units, in the lowest arrangement found, as a (110) film under biaxial strain: the strain changes", "rutile TiO₂ with 1 Mg for Ti and 1 O vacancy in 8 formula units, in the lowest arrangement found, as a (hkl) film at +2% biaxial strain: the film's plane changes"], "method": "Plane-wave PAW DFT in VASP 6.6.1 (a patched build, r10), at 0 K and without spin, in a neutral periodic cell, Ti₇MgO₁₅. It has a cutoff of 600 eV, mostly the GW potentials, a correction for Pulay stress, and 16 k-points, moved a quarter of a step off Γ. The learned potential PET-MAD relaxed all 5 distinct arrangements of the added and missing atoms, and the film keeps the stress-free cell's. It then searched for distortions from 33 shaken starts, and PBEsol relaxed its lowest minimum. The arrangements had two searches, of which the second and longer favoured symmetric ones, and replaced the first only if PBEsol put it 3 meV per formula unit lower. Each functional relaxed the atoms and the lattice itself, and went on downhill wherever a vibration at Γ was unstable, alone or with a strain, whose stiffness was taken from the learned potential. So only distortions with this cell's period were tried. The film is a bulk cell with no surfaces, which can stretch and shear out of its plane. Its strain is counted from the stress-free cell's lattice in the same functional, with the shear that its dopants' order gives it, and is positive in tension. Force constants are by central differences: along all 66 directions in PBEsol, and along the soft and polar ones (11 in r²SCAN+rVV10 and 16 in the LDA) in the others, with PBEsol's between the rest. Optical permittivities and Born charges are by perturbation theory, which VASP doesn't have for meta-GGAs. So each permittivity that is labelled r²SCAN+rVV10 has that functional's structure and forces, but PBEsol's optical part and Born charges on that structure. For fields of 1 MV/cm, the atoms are relaxed at fixed strain under the field's forces on their zero-field Born charges, with the symmetry that the field leaves. Gaps are on a finer mesh through Γ. A hybrid's is for the r²SCAN+rVV10 structure, as PBEsol's gap there plus the hybrid's change from it on a coarse mesh. The dielectric-dependent hybrid is PBE0 with its share of exact exchange set to 1 over PBEsol's mean optical permittivity there.", "definitions": "Permittivities are relative and at fixed strain, for one domain with classical ions at 0 K, and have no part from moving walls, hopping defects or carriers. a, b and c are the conventional axes of the ideal rutile structure, as this cell deforms them. Where it shears them, values along a, b and c are along the three perpendicular directions that lie nearest to them. A mean is a third of the trace. A numerical range is for every force constant being 0.1 eV/Å² stiffer or softer, and a permittivity is given as over a value where a direction that carries a dipole is too flat to resolve. The permittivity between two fields is the change in electric displacement over the change in field, each applied to the relaxed cell. An axis's soft mode is the lowest transverse vibration that gives at least a tenth of the ions' permittivity along it, or else the one that gives most. Where several give about a tenth, a slight change in the forces can change which that is. Even with no strain, a film's plane can split equal vibrations, and so their share. A negative frequency is an imaginary one. A polar distortion is one that allows a polarisation which the ions on their ideal sites wouldn't, and may be only a dopant's off-centring. Shifts are from the nearest ideal sites, less the anions' mean shift. Their polarisation has no part from the electrons, and includes that of the atoms that move around a dopant or vacancy, which isn't ferroelectricity. Space groups hold within 0.012 Å, and coordinations are Hoppe's effective ones. A cell's framework is the bonds of the cations on Ti's sites, up to 1.3 times each one's mean length. The cell counts as its phase while it keeps most of the ideal framework's bonds, gains few others, and keeps roughly its shape, so it may be tilted, distorted, or rebuilt around a dopant.", "known_errors": ["Against measurements, where the first method is judged by marks that were set beforehand. In these checks alone, a cell with any polar distortion counts as having a 1/ε of 0, since none of the measured crystals is ferroelectric.", "1/ε of rutile, anatase, SnO₂ and GeO₂ at room temperature, in r²SCAN+rVV10, PBEsol and the LDA: 7 values are off by a mean 27%, 31% and 21%, or with signs −23%, −31% and −19% (mark 20%). That misses.", "1/ε of rutile, titanates and BaZrO₃ under 50 K, in r²SCAN+rVV10, PBEsol and the LDA: 6 values are off by a mean 32%, 49% and 31%, or with signs −27%, −49% and −2.7% (mark 20%). That misses.", "1/ε between undoped oxides or their axes, in r²SCAN+rVV10, PBEsol and the LDA: 20 changes are off by 23%, 24% and 26% of their mean size (mark 50%); the sign is right in 20, 20 and 20 of 20 (mark 80%). That passes. Scored again afterwards, with each polar cell's own permittivity: 20 changes are off by 24%, 26% and 26% of their mean size; the sign is right in 20, 19 and 20 of 20.", "1/ε with doping or alloying, in rutile, perovskites and MgO, where Al in rutile has only a sign, in r²SCAN+rVV10, PBEsol and the LDA: 7 changes are off by 132%, 122% and 136% of their mean size (mark 50%); the sign is right in 8, 5 and 7 of 10 (mark 80%). That misses. Scored again afterwards, with each polar cell's own permittivity: 7 changes are off by 62%, 72% and 63% of their mean size; the sign is right in 8, 6 and 7 of 10.", "Anatase's soft mode under strain, with no measurement on strained rutile, in r²SCAN+rVV10, PBEsol and the LDA: 3 changes are off by 113%, 121% and 62% of their mean size (mark 50%); the sign is right in 3, 3 and 3 of 3 (mark 100%). That misses.", "SrTiO₃'s permittivity between ±1 MV/cm at room temperature, from a fit that is probably extrapolated, and which of two directions in rutile a field lowers more, in r²SCAN+rVV10, PBEsol and the LDA: 1 value is off by 39%, 54% and 17%, or with signs 39%, 54% and 17% (mark 30%); the sign is right in 1, 1 and 1 of 1 (mark 100%). That misses.", "Undoped oxides' soft modes at room temperature, in r²SCAN+rVV10, PBEsol and the LDA: 11 values are off by a mean 17%, 27% and 15%, or with signs −14%, −27% and −9% (mark 15%). That misses.", "Lattice constants from rutile to RuO₂, IrO₂ and SnO₂, in r²SCAN+rVV10, PBEsol and the LDA: 6 changes are off by 10%, 17% and 16% of their mean size (mark 20%); the sign is right in 6, 6 and 6 of 6 (mark 100%). That passes.", "Undoped oxides' lattice constants at room temperature, in r²SCAN+rVV10, PBEsol and the LDA: 12 values are off by a mean 0.2%, 0.3% and 1.2%, or with signs −0.2%, −0.3% and −1.2% (mark 0.5%). That passes.", "Undoped oxides' optical permittivity, which for the first method is PBEsol's on its structure, in r²SCAN+rVV10, PBEsol and the LDA: 7 values are off by a mean 15%, 16% and 15%, or with signs 15%, 16% and 15% (mark 10%). That misses.", "Undoped oxides' gaps, mostly optical ones, in HSE06, the dielectric-dependent hybrid, r²SCAN+rVV10, PBEsol and the LDA: 18 values are off by a mean 8%, 6%, 29%, 42% and 40%, or with signs −2.6%, 3.0%, −29%, −42% and −40% (mark 10%); 11 changes are off by 38%, 20%, 38%, 48% and 43% of their mean size (mark 50%); the sign is right in 10, 11, 10, 9 and 10 of 11 (mark 80%). That passes.", "Undoped rutile TiO₂ is much too soft here. Its permittivity in r²SCAN+rVV10 is about 270 along a and 440 along c, against a measured 90 and 167 at room temperature, and 115 and 251 at 4 K (Samara and Peercy). So it probably turns polar too readily with strain or dopants. In PBEsol even the stress-free crystal distorts, by its vibration at (½, ½, ¼), which the real one doesn't.", "A ferroelectric cell's permittivity is that of one frozen domain. So a dopant or strain that makes it more polar can lower it here, and yet raise it at room temperature, by bringing the Curie point nearer. No such permittivity has a check against measurements.", "A finer k-mesh moved a soft mode's force constant by up to 0.1 eV/Å² in rutile, anatase and SrTiO₃, which is about 3% of a permittivity of 100, and 30% of one of 1,000. Equivalent axes can differ by as much. Four cases were repeated whole on finer meshes, which moved their gaps by under 1%.", "In the first 63 repeats in Quantum ESPRESSO, with other potentials, PBEsol's 1/ε differed by a median 3%. Soft crystals differed more: KTaO₃'s permittivity was about 330 here and 2,500 there, and BaO's 109 and 75.", "A doped cell is one arrangement, and not an average over them. So the arrangement, and the cell's shape, can decide the sign of a change, and of a trend with the share.", "The learned potential slightly favours polar forms. Of the first 135 cells that were searched again from another seed, two ended lower, by 1 and 4 meV per formula unit. "], "doubts": ["Some of these results are doubtful; see the notes after them."], "static_permittivity_normal_to_the_film": {"r²SCAN+rVV10": 49.3, "PBEsol": 50.3, "LDA": 46.6}, "static_permittivity_along_a_b_c": {"r²SCAN+rVV10": [52.5, 59.5, 211], "PBEsol": [51.3, 56.8, 229], "LDA": [74.6, 75.8, 570]}, "mean_static_permittivity": {"r²SCAN+rVV10": 108, "PBEsol": 112, "LDA": 241}, "principal_static_permittivities": {"r²SCAN+rVV10": [47.7, 61.2, 215], "PBEsol": [48.5, 57.4, 231], "LDA": [45.5, 63.2, 610]}, "optical_permittivity_along_a_b_c": {"PBEsol on the r²SCAN+rVV10 structure": [5.8, 5.99, 6.7], "PBEsol": [5.73, 5.92, 6.62], "LDA": [5.92, 6.07, 6.84]}, "normal to the film": {"static_permittivity's_numerical_range": {"r²SCAN+rVV10": [48.3, 50.4], "PBEsol": [49.2, 51.5], "LDA": [45.6, 47.6]}, "permittivity_between_fields_of_±1_MV_per_cm": {"r²SCAN+rVV10": 49.0, "PBEsol": 49.9, "LDA": 46.2}, "polarisation_gained_in_each_field_uC_per_cm2": {"r²SCAN+rVV10": [4.34, 4.16], "PBEsol": [4.42, 4.25], "LDA": [4.08, 3.92]}, "energy_stored_in_each_field_J_per_cm3": {"r²SCAN+rVV10": [2.17, 2.05], "PBEsol": [2.2, 2.1], "LDA": [2.04, 1.93]}}, "soft_mode_along_a_b_c_per_cm": {"r²SCAN+rVV10": [114, 107, 61], "PBEsol": [112, 177, 57], "LDA": [37, 37, 37]}, "its_share_of_the_ions'_permittivity": {"r²SCAN+rVV10": [0.17, 0.1, 0.82], "PBEsol": [0.13, 0.14, 0.84], "LDA": [0.33, 0.27, 0.93]}, "the_cell's_lowest_and_highest_optical_vibration_per_cm": {"PBEsol": [57, 831]}, "gap_eV": {"r²SCAN+rVV10": 2.6, "PBEsol": 2.25, "LDA": 2.19, "HSE06": 3.81, "dielectric-dependent hybrid": 3.72}, "dielectric-dependent_hybrid's_share_of_exact_exchange": 0.162, "space_group": {"r²SCAN+rVV10": "P1, with a polar distortion", "PBEsol": "P1, with a polar distortion", "LDA": "P1, with a polar distortion"}, "a_b_c_A": {"r²SCAN+rVV10": [4.611, 4.624, 3.042], "PBEsol": [4.622, 4.632, 3.033], "LDA": [4.576, 4.591, 3.011]}, "angles_deg": {"r²SCAN+rVV10": [89.9, 89.9, 90.3], "PBEsol": [89.9, 89.9, 90.2], "LDA": [90.0, 90.0, 90.3]}, "volume_per_formula_unit_A3": {"r²SCAN+rVV10": 32.43, "PBEsol": 32.47, "LDA": 31.63}, "mean_polar_shift_of_Ti_along_a_b_c_A": {"r²SCAN+rVV10": [-0.032, 0.045, -0.068], "PBEsol": [-0.037, 0.051, -0.066], "LDA": [-0.022, 0.039, -0.095]}, "polarisation_of_the_ions'_shifts_by_formal_charges_uC_per_cm2": {"r²SCAN+rVV10": 13.6, "PBEsol": 14.1, "LDA": 16.8}, "as_a_film": {"normal_along_a_b_c": [0.71, 0.71, 0.0], "mean_stress_in_the_plane_GPa": {"r²SCAN+rVV10": 7.1, "PBEsol": 6.2, "LDA": 7.8}, "energy_over_the_stress-free_cell_meV_per_formula_unit": {"r²SCAN+rVV10": 32.2, "PBEsol": 27.9, "LDA": 34.0}}, "what_explains_them_in_r²SCAN+rVV10": {"by_element": {"Mg": {"mean_bond_A": 2.017, "shortest_bond_A": 1.984, "coordination": 5.0, "largest_shift_A": 0.17, "mean_PBEsol_born_charge_along_a_b_c_e": [2.32, 2.36, 2.4]}, "Ti": {"mean_bond_A": 1.934, "shortest_bond_A": 1.757, "coordination": 5.2, "largest_shift_A": 0.4, "mean_PBEsol_born_charge_along_a_b_c_e": [5.23, 5.44, 6.24]}, "O": {"largest_shift_A": 0.21, "mean_PBEsol_born_charge_along_a_b_c_e": [-2.59, -2.7, -3.07]}}, "framework's_bonds": {"ideal": 45, "lost": 0, "new": 0}, "cations_on_the_sites_beside_each_anion_vacancy": ["Mg Ti Ti"], "valence_edge": {"over_the_mean_potential_at_the_oxygen_cores_eV": 122.57, "elements'_shares": {"O": 0.97}}, "conduction_edge": {"over_the_mean_potential_at_the_oxygen_cores_eV": 125.17, "elements'_shares": {"Ti": 0.95, "O": 0.05}}}, "changes": {"from": "rutile TiO₂ with 1 Mg for Ti and 1 O vacancy in 8 formula units, in the lowest arrangement found, as a (110) film at 0% biaxial strain", "1000 over the static permittivity normal to the film": {"r²SCAN+rVV10": 5.8, "PBEsol": 6.6, "LDA": 6.1, "methods_agree_on_the_sign": "yes"}, "1000 over the mean static permittivity": {"r²SCAN+rVV10": -3.4, "PBEsol": -0.6, "LDA": -10.0, "methods_agree_on_the_sign": "yes"}, "the permittivity between fields of ±1 MV/cm normal to the film": {"r²SCAN+rVV10": -25.2, "PBEsol": -32.0, "LDA": -19.0, "methods_agree_on_the_sign": "yes"}, "the gap, in eV": {"r²SCAN+rVV10": 0.02, "PBEsol": 0.04, "LDA": 0.0, "HSE06": 0.03, "dielectric-dependent hybrid": 0.07, "methods_agree_on_the_sign": "too close to tell"}}, "r²SCAN+rVV10_structure": {"cell_A": [[4.591, 4.619, 0.007], [4.63, -4.63, 0.0], [-4.614, 0.003, -6.087]], "fractional_positions": {"Mg": "0.3497 0.8672 0.7238", "Ti": "0.1265 0.6194 0.2635; 0.8935 0.3786 0.7805; 0.2321 0.2309 0.5015; 0.6221 0.1445 0.2968; 0.0607 0.0012 0.9986; 0.7384 0.7245 0.4896; 0.4933 0.5155 0.9815", "O": "0.3710 0.1877 0.7458; 0.3750 0.5686 0.7476; 0.0294 0.7405 0.4727; 0.4384 0.7428 0.4774; 0.1145 0.3110 0.2360; 0.1148 0.9337 0.2393; 0.1964 0.5035 0.9991; 0.8818 0.0772 0.7652; 0.8782 0.6906 0.7559; 0.5528 0.2544 0.5136; 0.9417 0.2521 0.5074; 0.6294 0.4227 0.2562; 0.3404 0.0076 0.0086; 0.6233 0.8242 0.2420; 0.8017 0.5014 0.9974"}}, "notes_on_the_results": {"doubts": ["The dopants have one of several orientations to the film, the same at every strain. In the stress-free cell, PBEsol's permittivity is 75.4 normal to this plane, and 75.4 to 99.3 over the planes that are equivalent without dopants or distortions.", "In r²SCAN+rVV10, PBEsol and the LDA the cell is polar, so its permittivity may be a frozen ferroelectric's, and far from that at room temperature."]}, "run_times": ["a search with the learned potential PET-MAD, 2 runs (23 atoms): 64 to 99 s each on 16 vCPUs (AMD EPYC, Intel Xeon).", "a search with the learned potential PET-MAD (23 atoms): 130 s on 32 vCPUs (AMD EPYC).", "PBEsol relaxation in VASP, 6 runs (23 atoms): 210 to 564 s each on 16 vCPUs (AMD EPYC, Intel Xeon).", "PBEsol forces on displaced atoms in VASP, 16 runs (23 atoms): 648 to 1,330 s each on 16 vCPUs (AMD EPYC, Intel Xeon).", "r²SCAN+rVV10 relaxation in VASP, 2 runs (23 atoms): 852 to 1,300 s each on 16 vCPUs (AMD EPYC, Intel Xeon).", "PBEsol permittivity and Born charges by perturbation theory in VASP, 3 runs (23 atoms): 821 to 1,002 s each on 16 vCPUs (AMD EPYC, Intel Xeon).", "r²SCAN+rVV10 forces on displaced atoms in VASP, 10 runs (23 atoms): 649 to 1,053 s each on 16 vCPUs (AMD EPYC, Intel Xeon).", "r²SCAN+rVV10 relaxation under constant forces in VASP, 2 runs (23 atoms): 907 to 998 s each on 16 vCPUs (AMD EPYC, Intel Xeon).", "r²SCAN+rVV10 levels on a fine mesh in VASP (23 atoms): 612 s on 16 vCPUs (AMD EPYC).", "PBEsol relaxation under constant forces in VASP, 2 runs (23 atoms): 191 to 277 s each on 16 vCPUs (AMD EPYC, Intel Xeon).", "PBEsol levels on a fine mesh in VASP, 3 runs (23 atoms): 256 to 354 s each on 16 vCPUs (AMD EPYC).", "LDA relaxation in VASP, 2 runs (23 atoms): 345 to 546 s each on 16 vCPUs (AMD EPYC, Intel Xeon).", "LDA forces on displaced atoms in VASP, 6 runs (23 atoms): 150 to 992 s each on 16 vCPUs (AMD EPYC).", "LDA permittivity and Born charges by perturbation theory in VASP (23 atoms): 1,177 s on 16 vCPUs (AMD EPYC).", "LDA relaxation under constant forces in VASP, 2 runs (23 atoms): 129 to 641 s each on 16 vCPUs (AMD EPYC, Intel Xeon).", "LDA levels on a fine mesh in VASP (23 atoms): 253 s on 16 vCPUs (AMD EPYC).", "HSE06 single point in VASP, 2 runs (23 atoms): 528 to 557 s each on 32 vCPUs (AMD EPYC).", "dielectric-dependent hybrid single point in VASP (23 atoms): 729 s on 32 vCPUs (AMD EPYC)."]}